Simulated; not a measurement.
{"formula": "YPdBi", "space_group": "F-43m", "property": "surface energy and band edges", "of": {"face": "(1 1 0)", "termination": "YPdBi, with YPdBi at 2.36 Å beneath it as cut"}, "method": {"name": "r²SCAN on a slab, with HSE06 for the band edges that are marked so", "program": "dft", "known_error": "In our tests on ten faces, ionisation energies were on average 0.4 eV off in HSE06 and 0.8 in r²SCAN, and up to 1.1 and 1.7 too low (MgO), and seven faces' affinities 0.3 and 0.4 eV off on average, and up to 0.9 and 1.2; the surface energy is untested."}, "notes": ["The band edges given are the crystal's own.", "The surface stress is rough: in our test on one face of a metal, it went from 0.8 to 1.9 N/m with the mesh and the thickness.", "The cut breaks 12.7 Y–Bi (3.34 Å), 6.3 Pd–Bi (2.90 Å) and 6.3 Y–Pd (2.90 Å) bonds per nm², for the two new faces together.", "The slab is bare and stoichiometric. A learned potential (PET-OMat) chose its cut and starting positions, from which r²SCAN relaxed it, with its middle held. A reconstruction may have been missed.", "The remaining notes are on the crystal's structure and ground state.", "The ground state's two gaps alone don't show whether spin–orbit coupling has inverted the bands.", "Without spin–orbit coupling, the gap in r²SCAN of a compound of Pb, Bi or Po can be far wider than the real one, as it is in PbTe and Bi₂Te₃.", "With spin–orbit coupling a gap in r²SCAN is usually too narrow, unless the bands are inverted, so it needn't be nearer the real one than the gap without."], "caution": "Some of these results are doubtful; see the notes after them.", "structure": {"cell": {"a": 6.686}, "sites": [["Y", "4a", 0, 0, 0], ["Pd", "4c", 0.25, 0.25, 0.25], ["Bi", "4b", 0.5, 0.5, 0.5]], "relaxed_in": "r²SCAN", "starting_structure": "a calculated one from the Materials Project", "slab": {"atoms": 30, "thickness_A": 23.6, "surface_cell": {"a": 4.73, "b": 6.69, "gamma": 90.0}}}, "values": {"surface_energy_J_per_m2": 1.12, "ionisation_energy_eV": 3.56, "electron_affinity_eV": 3.37, "ionisation_energy_hse06_eV": 3.56, "electron_affinity_hse06_eV": 3.25, "work_function_eV": 3.54, "gap_at_face_eV": 0.0, "tensile_surface_stress_averaged_over_directions_N_per_m": 1.1, "outer_atoms_move_out_from_slab_middle_A": {"Y": -0.12, "Pd": -0.15, "Bi": 0.18}}, "ground_state": {"method": "r²SCAN", "program": "dft", "energy_above_hull_meV_per_atom": 0, "magnetic_order": "none"}, "notes_on_the_results": {"notes": ["The face has states of its own at the Fermi level. Moments or a larger reconstruction could open a gap and lower the energy.", "HSE06 was run on a mesh that is coarse for a slab with no gap, so its band edges are less sure.", "The values leave out spin–orbit coupling, which takes the crystal's gap from 0.18 to 0.06 eV, and can move both band edges. If it inverts the bands, the real face may have states that cross the gap."]}, "run_times": {"this_property": ["The learned potential PET-OMat, first guess at the structure, which DFT may not use (3 atoms): 9 s on 4 vCPUs (Intel Xeon).", "The learned potential PET-OMat, screening and relaxations of candidate slabs, 3 runs (at most 128 atoms): from 34 s (1 face) to 84 s (8 faces) on 16 vCPUs (AMD EPYC), summing to 2.6 min.", "r²SCAN single point, 17 runs: from 8 s (3 atoms, 324 k-points) to 12 min (30 atoms, 81 k-points, cell with vacuum) on 4 vCPUs, summing to 23 min.", "r²SCAN single point, 6 runs (cell with vacuum): from 12 s (18 atoms, 144 k-points) to 75 s (42 atoms, 81 k-points) on 16 vCPUs, summing to 4.9 min.", "r²SCAN relaxation in a fixed cell, 4 runs (cell with vacuum): from 28 s (12 atoms, 25 k-points, 4 steps) to 1.9 min (30 atoms, 16 k-points, 4 steps) on 4 vCPUs (Intel Xeon), summing to 4.0 min.", "r²SCAN relaxation in a fixed cell, 7 runs (cell with vacuum): from 8 s (12 atoms, 64 k-points, 4 steps) to 83 s (21 atoms, 64 k-points, 4 steps) on 16 vCPUs, summing to 4.1 min.", "r²SCAN relaxation in a fixed cell (30 atoms, 36 k-points, cell with vacuum, 3 steps): 5 s on one H100 GPU.", "r²SCAN single point with band energies, 3 runs (cell with vacuum): from 66 s (21 atoms, 144 k-points, bands at 28 k-points) to 79 s (42 atoms, 81 k-points, bands at 16 k-points) on 16 vCPUs (AMD EPYC), summing to 3.5 min.", "r²SCAN single point with band energies (3 atoms, 6×6×6 k-mesh, bands at 1 k-point): 4 s on 4 vCPUs (Intel Xeon).", "HSE06 single point with band energies, 4 runs (3 atoms, 6×6×6 k-mesh): from 11 s (bands at 1 k-point) to 15 s (bands at 2 k-points) on 16 vCPUs (AMD EPYC), summing to 53 s.", "HSE06 single point, 4 runs (cell with vacuum): from 30 s (15 atoms, 25 k-points) to 2.1 min (21 atoms, 15 k-points) on 16 vCPUs, summing to 4.8 min.", "Together these used 7.4 vCPU-hours and 5 s of an H100.", "These runs were for 4 cuts of its faces together."]}}